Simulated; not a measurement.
{"formula": "MgMnPtO6", "space_group": "P-31c", "property": "band gap", "method": {"name": "HSE06, without phonons or spin–orbit coupling", "program": "dft", "known_error": "In our tests HSE06 and r²SCAN disagreed on which magnets are half-metals, as on Co₂MnSi and Co₂FeSi, and we have no test of one spin's gap against measurement."}, "notes": ["HSE06 exaggerates a metal's splitting of the spins, and can make a half-metal of one that really has no such gap, or no moments.", "The calculation keeps the crystal's symmetry, so it could miss a gap that needs orbitals or charges to order, or atoms to pair.", "Spin–orbit coupling, which is left out, can open a gap in a partly filled 4d or 5d shell.", "The remaining notes are on the crystal's structure and ground state.", "Without a U, r²SCAN can turn an insulating oxide or halide with moments into a metal.", "r²SCAN can give a metal moments that are too large, or that the real one lacks, and can choose the wrong order."], "values": {"band_gap_eV": 0.0, "gap_of_one_spin_eV": 2.96}, "structure": {"cell": {"a": 4.951, "c": 8.279}, "sites": [["Mg", "2c", "1/3", "2/3", 0.25], ["Mn", "2b", 0, 0, 0], ["Pt", "2d", "2/3", "1/3", 0.25], ["O", "12i", 0.0033, 0.3274, 0.6205]], "relaxed_in": "r²SCAN", "starting_structure": "a calculated one from the Alexandria database"}, "ground_state": {"method": "r²SCAN", "program": "dft", "energy_above_hull_meV_per_atom": 210, "band_gap_eV": 0.0, "band_gap_with_spin_orbit_eV": 0.0, "magnetic_order": "ferrimagnetic"}, "notes_on_the_results": {"notes": ["It is a half-metal in HSE06: the minority spin has a gap of 2.96 eV, with the Fermi level about 1.0 eV above the gap's lower edge.", "In r²SCAN it is a half-metal too."]}, "run_times": {"this_property": ["HSE06 single point with band energies, 2 runs (18 atoms, 144 k-points, bands at 9 k-points, spin-polarised): 2.1 to 2.6 min each on 16 vCPUs (AMD EPYC).", "PBEsol+U single point, 6 runs (18 atoms, 18 k-points, spin-polarised): 7 to 11 s each on 4 vCPUs (AMD EPYC), summing to 54 s.", "PBEsol+U search for the lowest filling of the orbitals (18 atoms, 18 k-points, spin-polarised, light settings): 7 s on 4 vCPUs (AMD EPYC).", "Together these used 79 vCPU-minutes."]}}